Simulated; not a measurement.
{"formula": "Ce2OsPt3Si4", "space_group": "P-4m2", "property": "orbital make-up of the electronic states", "method": {"name": "r²SCAN, with Löwdin's projections of the states", "program": "our DFT code", "known_error": "In our tests on 61 crystals, our DFT code and VASP agreed within 0.05 eV on a centre and 1 point on a share nine times in ten, but another choice of orbitals often changes a share by 10 to 60% of itself, and typically moves a centre by 0.1 eV, or by 0.3 for an early metal's d and 0.7 for a metal's p."}, "notes": ["Our DFT code projects the states on free atoms' orbitals, made orthogonal by Löwdin's method, and our own script averages over energy, so counts and shares are approximate.", "A shell's centre is the mean energy of the middle 80% of its filled states, over all its element's atoms, and its marks are the means around their 10% and 90% points. Its count includes its share of the bonds, so a formally empty shell has one too.", "Energies are from the Fermi level, and states are counted down to −12 eV, or −17 for Ce 5d and Si 3p. A shell may have gaps between its marks, so its centre is a mean and needn't be a level. Weight in a distant band can pull a mark far out, and the centre too.", "Densities of states are of both spins, and are converged to about 5%, except beside narrow peaks and in dips. Those at the Fermi level are averaged over about 0.1 eV, so beside a steep edge they take in its tail.", "The rest of the states lies in shells that aren't named, such as most elements' outer s, or in no orbital, as between the atoms. Most metals' empty p shells aren't projected on, so their neighbours' counts and shares take in part of that weight.", "The d shell of Ce is wide enough to take in part of the neighbours' states, so its weight in the filled states and at the Fermi level can be too high.", "The remaining notes are on the crystal's structure and ground state.", "r²SCAN leaves the 4f electron of trivalent Ce at the Fermi level, which can make an insulator a metal. A partly filled 4f shell has several states in r²SCAN, and a calculation can end in one that is up to 0.1 eV per atom above the lowest.", "r²SCAN can give a metal moments that are too large, or that the real one lacks, and can choose the wrong order."], "structure": {"cell": {"a": 4.199, "c": 9.935}, "sites": [["Ce", "2g", 0, 0.5, 0.2549], ["Os", "1a", 0, 0, 0], ["Pt", "1b", 0.5, 0.5, 0], ["Pt", "2g", 0, 0.5, 0.624], ["Si", "1c", 0.5, 0.5, 0.5], ["Si", "1d", 0, 0, 0.5], ["Si", "2g", 0, 0.5, 0.8714]], "relaxed_in": "r²SCAN", "starting_structure": "a calculated one from the Alexandria database"}, "values": {"filled_shells": {"Ce 5d": {"electrons_per_atom": 2.4, "centre_eV": -3.04, "lower_mark_eV": -8.3, "upper_mark_eV": -0.5}, "Ce 4f": {"electrons_per_atom": 1.1, "centre_eV": -0.55, "lower_mark_eV": -2.6, "upper_mark_eV": -0.1}, "Os 5d": {"electrons_per_atom": 7.2, "centre_eV": -2.84, "lower_mark_eV": -5.9, "upper_mark_eV": -1.1}, "Pt 5d": {"electrons_per_atom": 8.9, "centre_eV": -4.67, "lower_mark_eV": -6.7, "upper_mark_eV": -2.5}, "Si 3p": {"electrons_per_atom": 2.8, "centre_eV": -4.13, "lower_mark_eV": -7.2, "upper_mark_eV": -0.9}}, "states_at_the_fermi_level_per_eV_per_atom": 0.45, "mean_states_per_eV_per_atom_in_ranges_from_the_fermi_level": {"−1.5 to 0 eV": 0.57, "−0.3 to 0 eV": 0.56, "0 to 0.3 eV": 0.55, "0 to 1.5 eV": 1.79}, "shares_at_the_fermi_level_percent": {"Ce 4f": 43, "Ce 5d": 19, "Si 3p": 16, "Pt 5d": 8, "Os 5d": 7, "the rest": 7}, "states_at_the_fermi_level_per_eV_per_atom_of_its_element": {"Ce 5d": 0.43, "Ce 4f": 0.98, "Os 5d": 0.3, "Pt 5d": 0.11, "Si 3p": 0.18}}, "ground_state": {"method": "r²SCAN", "program": "our DFT code", "energy_above_hull_meV_per_atom": 0, "magnetic_order": "antiferromagnetic"}, "notes_on_the_results": {"notes": ["Within 1.5 eV of the Fermi level the density of states, per eV and atom and averaged over about 0.1 eV, is highest (4.57) at +1.35 eV. Within 1.5 eV of the Fermi level it is lowest (0.45) at the Fermi level.", "These states are calculated without spin–orbit coupling, which would split Ce 4f, Os 5d and Pt 5d."]}, "run_times": {"this_property": ["Our DFT code, r²SCAN single point with density of states (40 atoms, 100 k-points, 448-point k-mesh for the density of states, spin-polarised): 12 min on 16 vCPUs (Intel Xeon)."]}}